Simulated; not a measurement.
{"formula": "ErPdSi", "space_group": "Pmmn", "property": "optical response and colour of a metal", "method": {"name": "r²SCAN", "program": "our DFT code", "known_error": "In our tests on 21 metals, its reflectance near 633 nm missed the measured one by 4 percentage points in the median, but by 19 to 28 in copper, TiN and AuAl₂, and in an earlier test by 38 in VN."}, "notes": ["The spectrum is that of independent particles, without local fields or spin–orbit coupling. The free electrons' damping isn't calculated, but taken as 0.1 eV. The transitions between bands are smeared by 0.1 eV, and their lifetimes, which would smooth peaks and dips, are left out.", "A reflectance is a flat surface's at normal incidence, and the colour is that of its mirror reflection in daylight. They and ε are means over polarisations. The film is free-standing and has that mean ε, and the sunlight is AM1.5G. The sphere is far smaller than the wavelength, and a value for a range is a mean over photon energy. The dip is the lowest clear local minimum from 390 to 750 nm, and its place is only rough.", "The 4f electrons of Er are held in the core, so every transition from or to them is missing.", "The lowest plasmon is taken as the first energy at which ε₁ rises through zero with an ε₂ under 2, or under 5 if that zero is sharp. The strongest peak of energy loss can lie far higher. Over 8 eV ε₁ often grazes zero, so the plasmon can be many eV wide, and another zero could have counted. Its energy hasn't been tested against measurement.", "The remaining notes are on the crystal's structure and ground state.", "Er is calculated as trivalent, with its 4f electrons held in the core, so their moment and levels are left out. Its PAW file is pslibrary's, regenerated with an added f projector that was set by agreement with VASP."], "values": {"unscreened_plasma_energy_of_free_electrons_eV": 3.27, "least_unscreened_plasma_energy_over_polarisations_eV": 2.68, "polarisation_of_plasmon_and_onset": "along a", "lowest_plasmon_eV": 15.88, "interband_onset_eV": null, "reflectance_percent": {"450 nm": 48, "550 nm": 47, "633 nm": 47, "650 nm": 48}, "permittivity_at_633_nm": {"ε1": 3.6, "ε2": 16}, "dip_in_reflectance": {"wavelength_nm": 480, "reflectance_percent": 44}, "interband_ε2": {"0.5 eV": 41, "0.75 eV": 27, "1 eV": 20, "1.25 eV": 20, "1.5 eV": 18, "2 eV": 15, "3 eV": 12, "5 eV": 9.1}, "colour_CIELAB": {"L*": 74, "a*": 0, "b*": 0, "C*": 0}, "sunlight_absorbed_by_an_opaque_piece_percent": 50, "daylight_through_a_10_nm_film_percent": 28, "width_of_hyperbolic_range_eV": 0.0, "absorption_of_a_small_sphere_in_water_um2_per_um3": {"400 to 700 nm": 15, "700 to 1350 nm": 6.8}, "mean_interband_ε2_from_800_to_2500_nm": 24}, "structure": {"origin_choice": 2, "cell": {"a": 4.292, "b": 13.775, "c": 7.39}, "sites": [["Er", "2a", 0.25, 0.25, 0.1996], ["Er", "2b", 0.25, 0.75, 0.2087], ["Er", "4e", 0.25, 0.0018, 0.2893], ["Pd", "4e", 0.25, 0.1412, 0.5757], ["Pd", "4e", 0.25, 0.594, 0.9185], ["Si", "4e", 0.25, 0.1047, 0.9074], ["Si", "4e", 0.25, 0.657, 0.5915]], "relaxed_in": "r²SCAN", "starting_structure": "a calculated one from the Materials Project"}, "ground_state": {"method": "r²SCAN", "program": "our DFT code", "energy_above_hull_meV_per_atom": 0, "magnetic_order_without_4f_moments": "none"}, "notes_on_the_results": {"notes": ["The free electrons' plasma energy is 3.27 eV (4.0 along a, 3.0 along b and 2.7 along c). The plasmon is given for light polarised along a, where the crystal conducts best. That polarisation's ε₁ first rises through zero at 1.16 eV, but with an ε₂ of 16 that is too damped to count as a plasmon. The lowest zero that is sharp, or has little loss, is the plasmon at 15.88 eV.", "For light polarised along a, the ε₂ of the transitions between bands is already over 1 at 0.3 eV, the lowest energy that is looked at, so no onset is given. A clear window, in which it stays under 1 just above the plasmon, is looked for only where the plasmon lies under 5 eV.", "At 633 nm, depending on the polarisation, it reflects 43% along a, 51% along b and 47% along c, a contrast of 8 points.", "The absorption of a small sphere of it in water has no strong, clear peak between 0.5 and 5 eV, but rises to 47 μm² per μm³ by 5 eV. The sphere's plasmon needs ε₁ near −3.5 and a small ε₂.", "From 2.71 eV to 3.71 eV, ε₁ is negative for one polarisation and positive for another, and that is the widest of several such stretches. But to count as hyperbolic it has to be larger in size than ε₂ in both, and no such range is 0.05 eV wide. Within that stretch it comes nearest at 2.84 eV, where ε is 4.0 + 12i along a, −2.5 + 13i along b and −0.71 + 17i along c."]}, "run_times": {"this_property": ["Our DFT code, r²SCAN single point with independent-particle optics (24 atoms, 150 k-points, 75-point k-mesh for the optics, 341 bands, k·p interpolation between the k-points): 1.9 min on 16 vCPUs (AMD EPYC)."]}}